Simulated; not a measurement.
{"formula": "SrIrCu3", "space_group": "Cmcm", "property": "optical response and colour of a metal", "method": {"name": "r²SCAN", "program": "dft", "known_error": "In our tests on 21 metals, its reflectance near 633 nm missed the measured one by 4 percentage points in the median, but by 19 to 28 in copper, TiN and AuAl₂, and in an earlier test by 38 in VN."}, "notes": ["The spectrum is that of independent particles, without local fields or spin–orbit coupling. The free electrons' damping isn't calculated, but taken as 0.1 eV. The transitions between bands are smeared by 0.1 eV, and their lifetimes, which would smooth peaks and dips, are left out.", "A reflectance is a flat surface's at normal incidence, and the colour is that of its mirror reflection in daylight. They and ε are means over polarisations. The film is free-standing and has that mean ε, and the sunlight is AM1.5G. The sphere is far smaller than the wavelength, and a value for a range is a mean over photon energy.", "r²SCAN puts the filled d bands of Cu too high, so any transitions from them begin too low, in a true metal by some tenths of an eV.", "The lowest plasmon is taken as the first energy at which ε₁ rises through zero with an ε₂ under 2, or under 5 if that zero is sharp. The strongest peak of energy loss can lie far higher. Over 8 eV ε₁ often grazes zero, so the plasmon can be many eV wide, and another zero could have counted. Its energy hasn't been tested against measurement."], "values": {"unscreened_plasma_energy_of_free_electrons_eV": 4.14, "least_unscreened_plasma_energy_over_polarisations_eV": 3.1, "polarisation_of_plasmon_and_onset": "along c", "lowest_plasmon_eV": 10.02, "interband_onset_eV": null, "reflectance_percent": {"450 nm": 50, "550 nm": 53, "633 nm": 52, "650 nm": 53}, "permittivity_at_633_nm": {"ε1": -2.0, "ε2": 17}, "interband_ε2": {"0.5 eV": 51, "0.75 eV": 36, "1 eV": 39, "1.25 eV": 28, "1.5 eV": 21, "2 eV": 17, "3 eV": 11, "5 eV": 5.6}, "plasmonic_quality_−ε1/ε2_at_633_nm": 0.12, "colour_CIELAB": {"L*": 78, "a*": -1, "b*": 2, "C*": 2}, "sunlight_absorbed_by_an_opaque_piece_percent": 41, "daylight_through_a_10_nm_film_percent": 28, "width_of_hyperbolic_range_eV": 0.0, "absorption_of_a_small_sphere_in_water_um2_per_um3": {"400 to 700 nm": 18, "700 to 1350 nm": 5.9}, "mean_interband_ε2_from_800_to_2500_nm": 34}, "structure": {"cell": {"a": 5.666, "b": 12.092, "c": 4.978}, "sites": [["Sr", "4c", 0, 0.398, 0.25], ["Ir", "4a", 0, 0, 0], ["Cu", "4c", 0, 0.8086, 0.25], ["Cu", "8g", 0.2155, 0.1587, 0.25]], "relaxed_in": "r²SCAN", "starting_structure": "a calculated one from the Alexandria database"}, "ground_state": {"method": "r²SCAN", "program": "dft", "energy_above_hull_meV_per_atom": 120, "magnetic_order": "none"}, "notes_on_the_results": {"notes": ["The free electrons' plasma energy is 4.14 eV (3.1 along a, 3.4 along b and 5.5 along c). The plasmon is given for light polarised along c, where the crystal conducts best. With the transitions between bands, the lowest plasmon lies at 10.02 eV, where that polarisation's ε₁ rises through zero and ε₂, with the free electrons' part, is 1.6.", "For light polarised along c, the ε₂ of the transitions between bands is already over 1 at 0.3 eV, the lowest energy that is looked at, so no onset is given. A clear window, in which it stays under 1 just above the plasmon, is looked for only where the plasmon lies under 5 eV.", "At 633 nm, by axis, ε is 3.5 + 12i along a, −4.6 + 19i along b and −5.0 + 20i along c. Depending on the polarisation, it reflects 41% along a, 58% along b and 59% along c, a contrast of 18 points.", "The absorption of a small sphere of it in water has no strong, clear peak between 0.5 and 5 eV, but rises to 81 μm² per μm³ by 5 eV. The sphere's plasmon needs ε₁ near −3.5 and a small ε₂.", "From 1.60 eV to 3.90 eV, ε₁ is negative for one polarisation and positive for another, and that is the widest of several such stretches. But to count as hyperbolic it has to be larger in size than ε₂ in both, and no such range is 0.05 eV wide. Within that stretch it comes nearest at 2.04 eV, where ε is 3.8 + 12i along a, −4.2 + 19i along b and −6.7 + 20i along c."]}, "run_times": {"this_property": ["r²SCAN single point with independent-particle optics (10 atoms, 360 k-points, 180-point k-mesh for the optics, 157 bands, k·p interpolation between the k-points): 2.5 min on 4 vCPUs (Intel Xeon)."]}}